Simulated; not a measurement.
{"formula": "Sc4CoIr2Zn", "space_group": "R-3m", "property": "magnetocrystalline anisotropy and orbital moments", "method": {"name": "r²SCAN with spin–orbit coupling, in the projected form, by second variation, summed by tetrahedra", "program": "dft", "known_error": "On 20 ferromagnetic metals in our tests, given their measured structures and orders, it had the measured easy direction for 16 and the anisotropy constant within a factor of two for 10, but another order can reverse its sign. r²SCAN has no unique form for spins that can tilt. On 60 random magnets with small cells, in the DFT code but with smearing, older PAW data and coarser k-meshes, the spin–orbit part in its multicollinear form, which we trust less, differed from the projected form's by a median of 21%, and had the other sign for 6. In the projected form, second variation came within 10% of self-consistent runs for 56 of the 58 of those that had both."}, "notes": ["With so heavy an element, second variation can be a third off a self-consistent result.", "The anisotropy is for 0 K, and includes the dipolar energy. We haven't tested the orbital moments against measurements.", "An element's sites are numbered as they come in the structure.", "The remaining notes are on the crystal's structure and ground state.", "r²SCAN puts the magnetic metals Cr, Fe and Co too low in energy beside many of their compounds, so one that has been made can seem unstable, most of all where that element is among its competing phases.", "r²SCAN can give a metal moments that are too large, or that the real one lacks, and can choose the wrong order."], "structure": {"cell": {"a": 4.559, "c": 22.362}, "sites": [["Sc", "6c", 0, 0, 0.1221], ["Sc", "6c", 0, 0, 0.3726], ["Co", "3a", 0, 0, 0], ["Ir", "6c", 0, 0, 0.2493], ["Zn", "3b", 0, 0, 0.5]], "relaxed_in": "r²SCAN", "starting_structure": "a calculated one from the Alexandria database"}, "values": {"anisotropy_constant_MJ_per_m3": 0.64, "anisotropy_energy_meV_per_magnetic_atom": 0.54, "easy_axis": "c", "direction_is_clear_of_the_k_point_error": true, "orbital_moments_μB": {"spins along c": {"Sc1": -0.02, "Sc2": -0.011, "Co": 0.045, "Ir": 0.026}, "spins along a": {"Sc1": 0.001, "Sc2": -0.014, "Co": 0.043, "Ir": 0.026}}}, "ground_state": {"method": "r²SCAN", "program": "dft", "energy_above_hull_meV_per_atom": 8, "magnetic_order": "antiferromagnetic"}, "notes_on_the_results": {"notes": ["In the calculated order, spins are parallel out to 4.56 Å, and opposed in half of the Co–Co pairs at 7.90 Å and in half at 9.12 Å. The real crystal's pattern can be another.", "Spin–orbit coupling is added to the collinear state by second variation. In r²SCAN the spin moments within atomic spheres are Sc1 ±0.06, Sc2 ±0.14, Co ±1.46, Ir ±0.13 μB.", "The easy axis is c. Spins at right angles to it, along a, cost 0.54 meV per magnetic atom more, so K = 0.64 MJ/m³, to within about 0.09 from the k-points and how they are summed.", "In meV per magnetic atom, the energy along a less that along c is made of +0.396 from spin–orbit coupling in second variation with smearing, +0.144 from removing the smearing and −0.003 from the dipolar fields between the atoms (without a sample's shape). Half the change in each element's spin–orbit energy is Sc −0.092, Co +0.056, Ir +0.397, Zn +0.100. That splits what two elements cause together equally between them, and would add up to the first part if second order were exact.", "Orbital moments are means over a site's atoms, projected on orthogonalised (Löwdin) atomic orbitals, in second variation, and positive where parallel to the atom's spin.", "The dipolar part is summed over the spin density of the run without spin–orbit coupling. It leaves out each atom's field on itself, taking an atom to be all the points that lie nearest to it.", "In its projected form, r²SCAN sees the spin density only along the direction that is being tested, so a tilt of the spins away from that direction has no exchange field.", "The finest k-mesh has 3,456 points. The directions' energies are summed on it by tetrahedra, which have no smearing but converge more slowly with the k-mesh. The density, the spin and orbital moments and the elements' shares have a Gaussian smearing of 0.1 eV. The PAW data and the cutoff, of 627 eV, are the defaults of the DFT code."]}, "run_times": {"this_property": ["r²SCAN single point (16 atoms, 128 k-points, spin-polarised): 68 s on 4 vCPUs (Intel Xeon).", "NumPy and SciPy, dipolar sum over the spin density: 19 s on 4 vCPUs (Intel Xeon).", "r²SCAN single point with force-theorem magnetic anisotropy, continued from the converged state, 3 runs (16 atoms, 128 k-points, spin-polarised): from 5.0 min to 29 min (3,456-point k-mesh for the non-self-consistent bands) on 4 vCPUs (Intel Xeon), summing to 45 min.", "Together these used 3.1 vCPU-hours."]}}